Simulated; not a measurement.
{"formula": "DyAl2", "space_group": "Fd-3m", "property": "orbital make-up of the electronic states", "method": {"name": "r²SCAN, with Löwdin's projections of the states", "program": "our DFT code", "known_error": "In our tests on 61 crystals, our DFT code and VASP agreed within 0.05 eV on a centre and 1 point on a share nine times in ten, but another choice of orbitals often changes a share by 10 to 60% of itself, and typically moves a centre by 0.1 eV, or by 0.3 for an early metal's d and 0.7 for a metal's p."}, "notes": ["Our DFT code projects the states on free atoms' orbitals, made orthogonal by Löwdin's method, and our own script averages over energy, so counts and shares are approximate.", "A shell's centre is the mean energy of the middle 80% of its filled states, over all its element's atoms, and its marks are the means around their 10% and 90% points. Its count includes its share of the bonds, so a formally empty shell has one too.", "Energies are from the Fermi level, and states are counted down to −17 eV. A shell may have gaps between its marks, so its centre is a mean and needn't be a level. Weight in a distant band can pull a mark far out, and the centre too.", "Densities of states are of both spins, and are converged to about 5%, except beside narrow peaks and in dips. Those at the Fermi level are averaged over about 0.1 eV, so beside a steep edge they take in its tail.", "The rest of the states lies in shells that aren't named, such as most elements' outer s, or in no orbital, as between the atoms. Most metals' empty p shells aren't projected on, so their neighbours' counts and shares take in part of that weight.", "The d shell of Dy is wide enough to take in part of the neighbours' states, so its weight in the filled states and at the Fermi level can be too high.", "The remaining notes are on the crystal's structure and ground state.", "Dy is calculated as trivalent, with its 4f electrons held in the core, so their moment and levels are left out. Its PAW file is pslibrary's, regenerated with an added f projector that was set by agreement with VASP."], "caution": "The crystal's structure or ground state is in some doubt; see the notes after the results.", "structure": {"origin_choice": 2, "cell": {"a": 7.828}, "sites": [["Dy", "8a", 0.125, 0.125, 0.125], ["Al", "16d", 0.5, 0.5, 0.5]], "relaxed_in": "r²SCAN", "starting_structure": "a calculated one from the Materials Project"}, "values": {"filled_shells": {"Dy 5d": {"electrons_per_atom": 2.3, "centre_eV": -1.88, "lower_mark_eV": -5.3, "upper_mark_eV": -0.2}, "Al 3p": {"electrons_per_atom": 2.2, "centre_eV": -3.09, "lower_mark_eV": -7.1, "upper_mark_eV": -0.6}}, "states_at_the_fermi_level_per_eV_per_atom": 0.69, "mean_states_per_eV_per_atom_in_ranges_from_the_fermi_level": {"−1.5 to 0 eV": 0.51, "−0.3 to 0 eV": 0.67, "0 to 0.3 eV": 0.41, "0 to 1.5 eV": 0.42}, "shares_at_the_fermi_level_percent": {"Dy 5d": 54, "Al 3p": 37, "the rest": 9}, "states_at_the_fermi_level_per_eV_per_atom_of_its_element": {"Dy 5d": 1.13, "Al 3p": 0.38}}, "ground_state": {"method": "r²SCAN", "program": "our DFT code", "energy_above_hull_meV_per_atom": 0, "magnetic_order_without_4f_moments": "none"}, "notes_on_the_results": {"notes": ["Within 1.5 eV of the Fermi level the density of states, per eV and atom and averaged over about 0.1 eV, is highest (0.80) at −0.05 eV. It stays above half of that from −1.08 to +0.13 eV. Within 1.5 eV of the Fermi level it is lowest (0.22) at +0.50 eV.", "The remaining notes are on the crystal's structure and ground state.", "Learned potentials relaxed some other structures of this formula and put them higher, and DFT didn't calculate them, so one may still be lower."]}, "run_times": {"this_property": ["Our DFT code, r²SCAN single point with density of states (6 atoms, 8×8×8 k-mesh, 15×15×15 k-mesh for the density of states): 8 s on 4 vCPUs (AMD EPYC)."]}}